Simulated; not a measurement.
{"formula": "NdSF", "space_group": "P4/nmm", "property": "lattice thermal conductivity", "of": {"temperature_K": 600}, "method": {"name": "the phonons' Boltzmann equation with three-phonon, four-phonon and isotope scattering, and wave-like tunnelling between branches, on forces from r²SCAN", "program": "Our DFT code, phono3py 4.13 and FourPhonon 1.3, with our own scripts for the force constants", "known_error": "In our test of r²SCAN near 300 K on 7 crystals with such strongly damped phonons, it was typically a factor of 1.4 from the measured value, and mostly too low."}, "notes": ["The conductivity is a mean over directions, for the perfect lattice as it is at 0 K, whether or not that survives to this temperature.", "The force constants were fitted to the forces in 108 randomly displaced supercells, with Born charges found by perturbation theory in our DFT code with r²SCAN.", "The strongest bonds set the cubic forces' share, which says little of a loosely held atom.", "The carriers' medians are weighted by the heat that each mode carries, and that of the free path needn't be the product of the other two. These medians follow whichever modes still carry the heat, so more scattering can raise them.", "Branches are counted from the lowest at each wavevector.", "The phonons' mesh has 2,025 wavevectors, and a listed mode's share of the heat is that of all its equivalent wavevectors together. The modes nearest Γ also stand for the longer waves that the mesh misses, so their shares, and those of the lowest frequencies, depend on the mesh.", "Tunnelling between branches is in the conductivity, and is left out of the shares of the heat and of the medians.", "The 4f levels of Nd, which scatter phonons and hold heat in a real crystal, are left out.", "Wavevectors q are in the reciprocal axes of the conventional cell.", "Our tests of these vibrations against measurement had no crystal with a partly filled 4f shell in the core.", "The remaining notes are on the crystal's structure and ground state.", "Nd is calculated as trivalent, with its 4f electrons held in the core, so their moment and levels are left out. Its PAW file is pslibrary's, regenerated with an added f projector that was set by agreement with VASP.", "The gap in r²SCAN is typically 20 to 30% too narrow, by our tests."], "caution": "Some of these results are doubtful; see the notes after them.", "values": {"conductivity_W_per_m_K": 2.7, "conductivity_by_axis_W_per_m_K": {"a": 2.9, "b": 2.9, "c": 2.5}, "isotopically_pure_conductivity_W_per_m_K": 2.7, "conductivity_in_100_nm_grains_W_per_m_K": 2.2, "conductivity_by_axis_within_one_100_nm_grain_W_per_m_K": {"a": 2.3, "b": 2.3, "c": 2.0}, "frequency_below_which_heat_is_carried_in_100_nm_grains_cm-1": {"50%": 78, "90%": 216}, "percent_of_heat_by_the_lowest_three_branches_in_100_nm_grains": 69, "lattice_thermal_diffusivity_mm2_per_s": 1.2, "isochoric_heat_capacity_MJ_per_m3_K": 2.25, "heat_carriers": {"median_free_path_nm": 12, "median_speed_km_per_s": 2.8, "median_lifetime_ps": 4.0, "percent_of_heat_capacity_that_carries_half_the_heat": 1.4}, "frequency_below_which_heat_is_carried_cm-1": {"50%": 68, "90%": 174}, "percent_of_heat_by_frequency_cm-1": {"0 to 50": 35, "50 to 100": 39, "100 to 150": 13, "150 to 200": 4, "200 to 250": 4, "250 to 300": 4, "over 300": 2}, "percent_of_heat_by_branch": {"1": 23, "2": 22, "3": 30, "4": 6, "5": 7, "6": 2, "7 to 18": 10}, "modes_that_carry_the_most_heat": [{"branch": 3, "at": "q = (1/15, 0, 0)", "equivalent_wavevectors": 4, "frequency_cm-1": 31, "speed_km_per_s": 5.4, "lifetime_ps": 29, "percent_of_heat": 4.9}, {"branch": 3, "at": "q = (1/15, 0, 1/9)", "equivalent_wavevectors": 8, "frequency_cm-1": 42, "speed_km_per_s": 5.3, "lifetime_ps": 12, "percent_of_heat": 3.1}, {"branch": 1, "at": "q = (1/15, 0, 1/9)", "equivalent_wavevectors": 8, "frequency_cm-1": 21, "speed_km_per_s": 2.7, "lifetime_ps": 38, "percent_of_heat": 2.7}, {"branch": 3, "at": "q = (0, 0, 1/9)", "equivalent_wavevectors": 2, "frequency_cm-1": 27, "speed_km_per_s": 5.1, "lifetime_ps": 35, "percent_of_heat": 2.4}, {"branch": 3, "at": "q = (1/15, 1/15, 0)", "equivalent_wavevectors": 4, "frequency_cm-1": 45, "speed_km_per_s": 5.4, "lifetime_ps": 14, "percent_of_heat": 2.0}, {"branch": 3, "at": "q = (1/15, 1/15, 1/9)", "equivalent_wavevectors": 8, "frequency_cm-1": 53, "speed_km_per_s": 5.3, "lifetime_ps": 7.4, "percent_of_heat": 1.8}, {"branch": 3, "at": "q = (2/15, 1/15, 1/9)", "equivalent_wavevectors": 16, "frequency_cm-1": 74, "speed_km_per_s": 5.0, "lifetime_ps": 4.9, "percent_of_heat": 1.7}, {"branch": 1, "at": "q = (1/15, 0, 0)", "equivalent_wavevectors": 4, "frequency_cm-1": 17, "speed_km_per_s": 3.0, "lifetime_ps": 28, "percent_of_heat": 1.5}], "heat_capacity_weighted_anharmonic_linewidth_percent_of_frequency": 4.5, "cubic_forces_at_classical_thermal_displacements_percent_of_harmonic": 21, "four_phonon_percent_of_heat_carrying_phonons_scattering": 9, "tunnelling_percent_of_conductivity": 8}, "structure": {"origin_choice": 2, "cell": {"a": 3.946, "c": 6.935}, "sites": [["Nd", "2c", 0.25, 0.25, 0.2281], ["S", "2c", 0.25, 0.25, 0.6487], ["F", "2a", 0.75, 0.25, 0]], "relaxed_in": "r²SCAN", "starting_structure": "a measured one from the Crystallography Open Database"}, "ground_state": {"method": "r²SCAN", "program": "our DFT code", "energy_above_hull_meV_per_atom": 0, "magnetic_order_without_4f_moments": "none"}, "notes_on_the_results": {"notes": ["The conductivity would be 10% higher without four-phonon scattering, and 1% lower in the relaxation-time approximation.", "Our own correction for the longest sound waves, which phono3py's mesh samples poorly, gives 9% of the conductivity.", "The grains' walls are taken to scatter every phonon. The conductivity in grains includes 0.23 W/(m K) of tunnelling, which was calculated again with the walls' scattering added to the modes' widths. The values by axis within one grain include tunnelling.", "Tunnelling isn't calculated again for the mean values without four-phonon scattering and with one isotope of each element, but is held at 0.23 W/(m K).", "By the fitted force constants, the lowest optical mode at Γ is 93 cm⁻¹, moving the atoms mostly perpendicular to c, with 95% of its kinetic energy on Nd; and the lowest mode of the waves that double the cell, at Z, is 60 cm⁻¹, moving the atoms mostly perpendicular to c, with 84% of its kinetic energy on Nd. A mode can be low because its atoms are heavy, so these shares needn't show which atom is held most loosely.", "At 600 K its phonons are strongly damped. Heat then also shifts their frequencies, which is left out, and can change the value by a third or more.", "A separate calculation of its harmonic spectrum, by frozen waves, found no imaginary mode at its own wavevectors."]}, "run_times": {"this_property": ["Drawing of randomly displaced supercells: 1 s on 4 vCPUs (AMD EPYC).", "Our DFT code, r²SCAN single point, 106 runs: from 8 s (18 atoms, 12 k-points) to 25 s (30 atoms, 15 k-points) on 4 vCPUs, summing to 26 min.", "Our DFT code, r²SCAN single point, 6 runs (30 atoms): from 8 s (20 k-points) to 13 s (3×3×3 k-mesh) on 16 vCPUs (AMD EPYC), summing to 62 s.", "Our DFT code, r²SCAN DFPT permittivity and Born charges with their ground state (6 atoms, 128 k-points, 128-point k-mesh for the field's response in a reduced basis, 1,008-point k-mesh for the sum of the electric susceptibility): 97 s on 4 vCPUs (AMD EPYC).", "phono3py and FourPhonon, phonon Boltzmann transport with three-phonon scattering and randomly sampled four-phonon processes, after a fit of force constants to given forces (6 atoms, 2,025 three-phonon q-points): 3.8 min on 16 vCPUs (AMD EPYC).", "Together these used 3.1 vCPU-hours."]}}